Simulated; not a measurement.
{"formula": "SrTiO3", "space_group": "P4mm", "property": "point defect", "of": {"defect": "Sr on Ti's site"}, "method": {"name": "HSE06 supercell at one k-point, with the atoms held where r²SCAN left them after a search in PBEsol, and corrected for its size", "program": "VASP 6.6.1, with our DFT code for the band gap and the permittivities, and pydefect 0.10.1 for the correction", "known_error": "This sort of defect wasn't checked systematically, but donors' levels deeper than 0.1 eV were 0.3 eV from measured ones on average, and anion vacancies' 0.5 eV; it binds localised holes less deeply than our study in r²SCAN, by up to 2 eV in the widest gaps."}, "notes": ["This Sr has no valence electron left to give once the defect's charge is −2, so at 0 the further holes are on the host's atoms. Only the nearest neighbours are listed, so longer bonds may be left out.", "In such a compound of Ti, HSE06's gap may be too wide as well as too narrow, and the levels' depths err with it.", "The remaining notes are on the crystal's structure and ground state.", "The gap in r²SCAN is typically 20 to 30% too narrow, by our tests."], "caution": "Some of these results are doubtful; see the notes after them.", "values": {"host_band_gap_eV": 3.36, "stable_charges": [0, -1, -2], "further_charges_may_be_stable": true, "transition_levels": [{"charges": "0/-1", "above_valence_band_eV": null, "below_conduction_band_eV": null}, {"charges": "-1/-2", "above_valence_band_eV": 0.57, "below_conduction_band_eV": 2.79}]}, "structure": {"cell": {"a": 3.904, "c": 3.922}, "sites": [["Sr", "1a", 0, 0, 0], ["Ti", "1b", 0.5, 0.5, 0.4965], ["O", "1b", 0.5, 0.5, 0.0161], ["O", "2c", 0.5, 0, 0.516]], "relaxed_in": "r²SCAN", "starting_structure": "a calculated one from the Open Quantum Materials Database"}, "ground_state": {"method": "r²SCAN", "program": "our DFT code", "energy_above_hull_meV_per_atom": 0, "magnetic_order": "none"}, "notes_on_the_results": {"notes": ["By its imaginary polar vibration the perfect crystal would distort at 0 K, and these numbers are for the undistorted form.", "Charges from 0 to −2 were calculated, in a supercell of 60 atoms whose images lie 9.6 Å apart. There, at one mean-value k-point, away from Γ, VASP relaxed eleven defect structures with PBEsol, and then, with r²SCAN, the best at each charge that the defect held. A relaxation stops, often at its first step in the second functional, once it is predicted to gain under 4 meV more in the first or 8 meV in the second, and that gain is counted. One that runs out of steps may have up to 50 meV left. The size correction (after Kumagai and Oba) uses a static permittivity taken as 109 to over 200 by axis. In our DFT code's perturbation theory with r²SCAN a polar vibration is imaginary, at 51i cm⁻¹, so the crystal has no static permittivity of its own, and that vibration is taken as real and very soft.", "VASP then ran HSE06 on four of the defect's structures and on the perfect cell, with the atoms held. Those are the states that were stable in r²SCAN or might become so, and the hybrid hasn't tested any other charge. The valence-band top is the perfect cell's highest level, moved by r²SCAN's step from its k-point to the true top, and the gap of 3.4 eV is HSE06's by our DFT code.", "A carrier that is widely spread in r²SCAN isn't shown to be localised in the hybrid. In so small a cell its exchange with itself and the size correction then make its level too deep, so that isn't settled. In our tests such acceptors came out 0.15 to 0.35 eV deeper than measured.", "As the Fermi level rises through the gap, the defect's charge goes from 0 to −1, then −2. (0/−1) isn't settled, and came out 0.13 eV above the valence-band top and 3.23 eV below the conduction-band bottom. (−1/−2) lies 0.57 eV above the valence-band top and 2.79 eV below the conduction-band bottom. No positive state was found to be stable in the gap.", "Counting from the valence-band top, the study from r²SCAN's energies, in the same gap, has (0/−1) not settled; (−1/−2) at 0.62 eV. That study's energy at a charge of −1 isn't plain r²SCAN's, whose self-interaction tends to spread a carrier. The trapped hole's energy is taken from its orbital, as calculated in the same structure without that carrier.", "At a charge of −2, it has 6 O at 2.24 Å, where Ti had 6 O at 1.88 to 2.04 Å. At a charge of −1, with one unpaired electron and 83% of the atoms' spin on two O, it has 6 O at 2.23 to 2.30 Å, where Ti had 6 O at 1.88 to 2.04 Å, and one O atom has moved 0.8 Å off its site. At a charge of 0, it has 6 O at 2.21 to 2.37 Å, where Ti had 6 O at 1.88 to 2.04 Å, and lies 0.4 Å off the site, and one O atom has moved 1.7 Å off its site, and two O have formed a bond of 1.50 Å.", "At a charge of 0, HSE06 leaves a force of 0.9 eV/Å, net of any in the perfect cell, on an atom, so that state might gain up to some tenths of an eV by relaxing. With self-interaction taken out, the study in r²SCAN traps a hole 0.62 eV from the valence-band top, at a charge of −1. Methods can differ by half an eV or more on such a carrier, even on one structure.", "No run was made at a positive charge, since the search stops where PBEsol shows no level of the defect's own for more holes, so such a state isn't ruled out."]}, "run_times": {"this_property": ["Our DFT code, r²SCAN single point, 2 runs (5 atoms): 5 s (128 k-points) and 13 s (588 k-points) on 4 vCPUs.", "Our DFT code, HSE06 single point with band energies (5 atoms, 128 k-points, bands at 2 k-points): 11 s on 16 vCPUs (AMD EPYC).", "Our DFT code, r²SCAN single point with band energies (5 atoms, 384 k-points, bands at 4 k-points): 6 s on 4 vCPUs (AMD EPYC).", "Our DFT code, r²SCAN DFPT Γ-point phonons, permittivity and Born charges with their ground state (5 atoms, 250 k-points, further k-points of its own for the field's response): 21 s on 4 vCPUs (AMD EPYC).", "pydefect, finite-size charge corrections, 23 runs: 2 to 3 s each on 4 vCPUs, summing to 53 s.", "Its runs, timed or not, include those on the perfect crystal, and the semilocal search for the defect's structures."]}}